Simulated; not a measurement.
{"formula": "La3AlTiS7", "space_group": "P6_3", "property": "surface energy and band edges", "of": {"face": "(1 1 -2 0)", "termination": "La, with LaS2 at 0.74 Å beneath it as cut"}, "method": {"name": "r²SCAN on a slab", "program": "dft", "known_error": "Magnets with a gap are untested, and on ten faces of other crystals ionisation energies were on average 0.8 eV too low in r²SCAN and 0.4 eV off in HSE06, and up to 1.7 and 1.1 too low."}, "notes": ["Those differ slightly, which adds to the error of any difference between the runs, and can by itself fail a check.", "The slab was started in the crystal's magnetic order, and no other was tried at the face.", "The band edges given are the crystal's own.", "The surface stress is rough: in our test on one face of a metal, it went from 0.8 to 1.9 N/m with the mesh and the thickness.", "The moments are sizes, for each element's outermost atoms, however deep those lie. Each is within a sphere whose radius is about 0.4 of its atom's shortest bond, so a change in that bond at the face changes the value by that alone.", "The cut isn't flat, but goes round some atoms.", "The cut breaks 12.7 La–S (2.91 to 3.12 Å) bonds per nm², for the two new faces together.", "The slab's atoms weren't shaken in DFT, so any distortion that orders the orbitals at the face may have been missed. In our tests with a U on six faces whose ions have a choice of orbitals, shaking lowered two surface energies, by 12 and 23%.", "The slab is bare and stoichiometric. A learned potential (PET-OMat) chose its cut and starting positions, from which r²SCAN relaxed it, with its middle held. A reconstruction may have been missed.", "The remaining notes are on the crystal's structure and ground state.", "r²SCAN can choose the wrong magnetic order, or give one to a crystal that really has none."], "caution": "Some of these results are doubtful; see the notes after them.", "structure": {"cell": {"a": 10.115, "c": 6.29}, "sites": [["La", "6c", 0.1485, 0.3773, 0], ["Al", "2b", "1/3", "2/3", 0.424], ["Ti", "2a", 0, 0, 0.324], ["S", "2b", "1/3", "2/3", 0.7794], ["S", "6c", 0.0921, 0.2276, 0.5766], ["S", "6c", 0.0994, 0.5765, 0.2812]], "relaxed_in": "r²SCAN", "starting_structure": "a calculated one from the Materials Project", "slab": {"atoms": 96, "thickness_A": 20.3, "surface_cell": {"a": 6.29, "b": 17.46, "gamma": 90.0}}}, "values": {"surface_energy_J_per_m2": 0.74, "ionisation_energy_eV": 2.72, "electron_affinity_eV": 2.5, "work_function_eV": 2.5, "gap_at_face_eV": 0.0, "tensile_surface_stress_averaged_over_directions_N_per_m": 0.3, "outer_atoms_move_out_from_slab_middle_A": {"La": -0.35}, "moment_within_spheres_of_topmost_atoms_μB": {"Ti": 1.19}, "their_moment_within_spheres_in_the_crystal_μB": {"Ti": 1.22}}, "ground_state": {"method": "r²SCAN", "program": "dft", "energy_above_hull_meV_per_atom": 0, "magnetic_order": "ferromagnetic", "kind_of_order_is_decided_in_this_method": false}, "notes_on_the_results": {"notes": ["The slab has next to no gap. That may be because its faces have states of their own, but also because its d or f electrons have filled other orbitals than in the crystal, so all its values are doubtful.", "A calculation of the band edges in HSE06 failed.", "The remaining notes are on the crystal's structure and ground state.", "The crystal's relaxation moved far from the starting structure.", "The magnetic order is undecided, since the lowest states are too close to rank with confidence.", "A distortion to a lower symmetry strains the crystal by up to 0.5% and shifts atoms by up to 0.05 Å, which is averaged out in the structure that is given.", "Calculated moments can open a gap as narrow as this crystal's in one that is really a metal, as r²SCAN's do in TaSe₂, though a real gap may also be wider."]}, "run_times": {"this_property": ["The learned potential PET-OMat, first guess at the structure, which DFT may not use (24 atoms): 17 s on 4 vCPUs (AMD EPYC).", "The learned potential PET-OMat, screening and relaxations of candidate slabs, 4 runs: from 52 s (at most 96 atoms, 1 face) to 3.9 min (at most 96 atoms, 13 faces) on 16 vCPUs, summing to 8.2 min.", "r²SCAN relaxation in a fixed cell, 6 runs (spin-polarised, cell with vacuum): from 2.3 min (48 atoms, 12 k-points, 6 steps) to 12 min (96 atoms, 6 k-points, 7 steps) on 16 vCPUs (AMD EPYC), summing to 35 min.", "r²SCAN relaxation in a fixed cell (96 atoms, 16 k-points, spin-polarised, cell with vacuum, 5 steps): 11 min on 32 vCPUs (AMD EPYC).", "r²SCAN single point, 13 runs (spin-polarised): from 39 s (24 atoms, 60 k-points) to 9.7 min (96 atoms, 9 k-points, cell with vacuum) on 16 vCPUs (AMD EPYC), summing to 36 min.", "r²SCAN single point with band energies, 3 runs (spin-polarised): from 32 s (24 atoms, 45 k-points, bands at 1 k-point) to 11 min (96 atoms, 10 k-points, bands at 14 k-points, cell with vacuum) on 16 vCPUs (AMD EPYC), summing to 17 min.", "r²SCAN single point with band energies (24 atoms, 12 k-points, bands at 1 k-point, spin-polarised): 53 s on 4 vCPUs (AMD EPYC).", "HSE06 single point with band energies (24 atoms, 12 k-points, bands at 5 k-points, spin-polarised): 2.7 min on 16 vCPUs (AMD EPYC).", "HSE06 single point, with its SCF unconverged, 2 runs (72 atoms, 3 k-points, spin-polarised, cell with vacuum): 14 to 26 min each on 32 vCPUs (AMD EPYC).", "HSE06 single point (48 atoms, 6 k-points, spin-polarised, cell with vacuum): 2.2 h on 16 vCPUs (AMD EPYC).", "r²SCAN single point, 3 runs (96 atoms, 30 k-points, spin-polarised, cell with vacuum): 69 to 98 min each on 32 vCPUs (AMD EPYC), summing to 4.0 h.", "r²SCAN single point (24 atoms, 390 k-points, spin-polarised): 6.9 min on 16 vCPUs (AMD EPYC).", "r²SCAN single point with band energies (96 atoms, 30 k-points, bands at 14 k-points, spin-polarised, cell with vacuum): 79 min on 32 vCPUs (AMD EPYC).", "HSE06 single point, unfinished (72 atoms, 4 k-points, spin-polarised, cell with vacuum): 5.0 h on 32 vCPUs (AMD EPYC).", "Together these used 422 vCPU-hours.", "These runs were for 4 cuts of its faces together."]}}